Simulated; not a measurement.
{"formula": "MnNi4Zn", "space_group": "C2/m", "property": "magnetocrystalline anisotropy and orbital moments", "method": {"name": "r²SCAN with spin–orbit coupling, in the projected form, by second variation, summed by tetrahedra", "program": "dft", "known_error": "On 20 ferromagnetic metals in our tests, given their measured structures and orders, it had the measured easy direction for 16 and the anisotropy constant within a factor of two for 10, but another order can reverse its sign. r²SCAN has no unique form for spins that can tilt. On 60 random magnets with small cells, in the DFT code but with smearing, older PAW data and coarser k-meshes, the spin–orbit part in its multicollinear form, which we trust less, differed from the projected form's by a median of 21%, and had the other sign for 6. In the projected form, second variation came within 10% of self-consistent runs for 56 of the 58 of those that had both."}, "notes": ["The anisotropy field is 2K/M, the magnetic hardness is √(K/μ₀M²), and the bound on the energy product is for a coercivity as large as that field.", "The anisotropy is for 0 K, and includes the dipolar energy. We haven't tested the orbital moments against measurements.", "An element's sites are numbered as they come in the structure.", "The remaining notes are on the crystal's structure and ground state.", "A non-collinear magnetic order, of which none was calculated, may be lower.", "r²SCAN can give a metal moments that are too large, or that the real one lacks, and can choose the wrong order."], "caution": "The crystal's structure or ground state is in some doubt; see the notes after the results.", "structure": {"cell": {"a": 8.107, "b": 3.457, "c": 5.134, "beta": 108.69}, "sites": [["Mn", "2a", 0, 0, 0], ["Ni", "4i", 0.3334, 0, 0.1703], ["Ni", "4i", 0.3329, 0, 0.665], ["Zn", "2c", 0, 0, 0.5]], "relaxed_in": "r²SCAN", "starting_structure": "a calculated one from the Alexandria database"}, "values": {"anisotropy_constant_MJ_per_m3": 0.64, "anisotropy_energy_meV_per_magnetic_atom": 0.09, "easy_axis": "[1 0 0.81]", "hard_axis": "b", "direction_is_clear_of_the_k_point_error": true, "anisotropy_field_T": 1.7, "magnetic_hardness_parameter": 0.95, "bound_on_the_energy_product_kJ_per_m3": 174, "spin_magnetisation_T": 0.94, "orbital_moments_μB": {"spins along [1 0 0.81]": {"Mn": 0.014, "Ni1": 0.035, "Ni2": 0.042}, "spins along [−0.14 0 1]": {"Mn": 0.021, "Ni1": 0.027, "Ni2": 0.038}}}, "ground_state": {"method": "r²SCAN", "program": "dft", "energy_above_hull_meV_per_atom": 101, "magnetic_order": "ferromagnetic", "kind_of_order_is_decided_in_this_method": false}, "notes_on_the_results": {"notes": ["Spin–orbit coupling is added to the collinear state by second variation. In r²SCAN the spin moments within atomic spheres are Mn 3.56, Ni1 0.49, Ni2 0.54, Zn −0.03 μB. The magnetic atoms are taken to be those of Mn and Ni2.", "The easiest direction is [1 0 0.81]. Spins along [−0.14 0 1] cost 0.090 meV per magnetic atom more, and along b, the hardest, 0.093. The barrier between the first two is K = 0.64 MJ/m³, to within about 0.07 from the k-points and how they are summed.", "In meV per magnetic atom, the energy along [−0.14 0 1] less that along [1 0 0.81] is made of +0.061 from spin–orbit coupling in second variation with smearing, +0.019 from removing the smearing and +0.010 from the dipolar fields between the atoms (without a sample's shape). Half the change in each element's spin–orbit energy is Mn −0.062, Ni +0.127, Zn −0.007. That splits what two elements cause together equally between them, and would add up to the first part if second order were exact.", "Orbital moments are means over a site's atoms, projected on orthogonalised (Löwdin) atomic orbitals, in second variation, and positive where parallel to the atom's spin.", "The dipolar part is summed over the spin density of the run without spin–orbit coupling. It leaves out each atom's field on itself, taking an atom to be all the points that lie nearest to it.", "In its projected form, r²SCAN sees the spin density only along the direction that is being tested, so a tilt of the spins away from that direction has no exchange field.", "The finest k-mesh has 15,552 points. The directions' energies are summed on it by tetrahedra, which have no smearing but converge more slowly with the k-mesh. The density, the spin and orbital moments and the elements' shares have a Gaussian smearing of 0.1 eV. The PAW data and the cutoff, of 528 eV, are the defaults of the DFT code.", "The remaining notes are on the crystal's structure and ground state.", "The magnetic order is undecided, since the lowest states are too close to rank with confidence."]}, "run_times": {"this_property": ["r²SCAN single point (6 atoms, 576 k-points, spin-polarised): 64 s on 4 vCPUs (Intel Xeon).", "NumPy and SciPy, dipolar sum over the spin density: 5 s on 4 vCPUs (Intel Xeon).", "r²SCAN single point with force-theorem magnetic anisotropy, continued from the converged state, 2 runs (6 atoms, 576 k-points, spin-polarised): 14 min (4,608-point k-mesh for the non-self-consistent bands) and 29 min (15,552-point k-mesh for the non-self-consistent bands) on 4 vCPUs (Intel Xeon).", "Together these used 2.9 vCPU-hours."]}}